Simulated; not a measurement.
{"conductor": "Ru (hcp)", "grain_boundary": "asymmetric 37° boundary (-1 -1 2 1)/(-1 1 0 0)", "series": ["Asymmetric high-angle grain boundaries in Ru (hcp)"], "method_of_the_energies": "Plane-wave PAW DFT in our DFT code, at 0 K, without vibrations or spin–orbit coupling. The periodic cell has 282 atoms, and two boundaries about 15 Å apart, which an inversion makes alike. r²SCAN relaxed its atoms (to 0.015 eV/Å, on a coarser mesh, and without the program's test for saddles) and its third vector. The energies are single points on a mesh of 16 k-points in the whole zone, in a single layer along the normal, with a Gaussian smearing of 0.15 eV extrapolated to none, and with the search for lower electronic states on. Those in PBEsol and RPBE are on r²SCAN's structures, scaled evenly to each method's own bulk volume. The plane waves fade out smoothly around 450 eV in r²SCAN, 450 eV in PBEsol and 450 eV in RPBE. The boundary's energy is the excess over the perfect crystal, strained as each grain is, on the same k-points in the plane, so that much of their error cancels.", "method_of_the_resistance": "Landauer transmission at zero bias between two semi-infinite perfect crystals, from plane-wave PAW DFT in our DFT code, in r²SCAN, PBEsol and LAK (the meta-GGA of Lebeda, Aschebrock and Kümmel), all on one structure. The junction's potential comes from a slab of 422 atoms, with about 15 Å or more of each crystal, k-points that span 38 Å or more, a Gaussian smearing of 0.1 eV and no search for lower electronic states. Each crystal's potential comes from a bulk run of its own. The plane waves fade out smoothly around 450 eV in r²SCAN, 360 eV in PBEsol and 570 eV in LAK. The conductance per area, G, is averaged over the electrons' energies at 300 K, with the atoms at rest, and is summed over 50 inequivalent k-points in r²SCAN, on a fixed mesh of 12×8. With G₁ and G₂ the perfect crystals' ballistic conductances, the specific resistance is 1/G − (1/G₁ + 1/G₂)/2, a formula that takes the arriving electrons' directions to be randomised. 1 fΩ m² is 10⁻¹⁵ Ω m². The junction is one boundary of the periodic cell, cut midway to the next on each side, and not relaxed again. The program's second, refined self-consistent run was left out.", "structure_found_by": "Learned potentials only proposed the structures. 2 independent searches, and one more from their best, made 1,635 trials on the learned NEP89 and PET-MAD-XS, many with annealing, that varied the grains' slide and the boundary's number of atoms. The learned PET-MAD ranked the best. r²SCAN relaxed 5 candidates, and this is the lowest that ended soundly, as the relaxation's mesh ranked them. No larger repeat was tried, and the search kept the boundary to a layer about 10 Å thick.", "tests": "These tests began from our usual meshes, which have a single layer of k-points along the normal. We tested one randomly drawn high-angle boundary in each of nine conductors, in r²SCAN. Grains about 1.7 times as thick changed the energy by at most 3%. Outside MoSi2, they changed the resistance by 4% in Cu and by under 2% in the rest. In six, 18 Å of each crystal in place of 11, and a finer sum over k-points, each changed the resistance by under 1%. MoSi2's changed by 7% with a longer slab and by 2% with a finer sum. Searches twice as long, from other seeds, changed the energy by at most 1.9% for eight boundaries in elemental metals and eight in compounds, but two of their resistances by 5 and 9%. For one boundary each in CoAl, RhAl, IrAl, NiSi and NiSi2, 22 Å of each crystal in place of 15 changed the resistance by at most 0.4%, though a crystal's potential had strayed by up to 0.5 eV. On 15 ordered grain boundaries in 11 conductors, 25 Å of each crystal in the slab changed the resistance by at most 0.5%. As a second code, SIESTA with TBtrans repeated 21 of our smaller general boundaries and faults in PBEsol, on the same structures and by the same formula. Of those, 9 had guests, and all were drawn at random. Our DFT code's whole resistance differed from SIESTA's by a median 0.9%, and by at most 19%.", "lab_check": "This method missed its lab check. As a share of what measured polycrystals show for each boundary crossed, which is itself uncertain by up to twofold, the median resistance of three to five clean general boundaries was about 110% in Al, 30% in Cu and 30% in Ni. Against less certain measurements it was about 110% in Ag, 50% in Au and 90% in Mo. In Zn the search gave too few boundaries to compare. Earlier studies by this method missed too, as real boundaries in bulk metals resisted more than the calculated ones. These energies haven't been compared with measurements.", "geometry": {"chosen": "At random, from the boundaries with unlike planes on the two sides that fit a small periodic cell, are turned by over 15° and lie over 10° from a symmetric one. It stands for a general boundary, but isn't a draw from a real film's.", "lower grain": {"plane": "(-1 -1 2 1)", "along_x": "[-1 -1 2 -6]"}, "upper grain": {"plane": "(-1 1 0 0)", "along_x": "[-1 -1 2 -6]"}, "disorientation_deg": 37, "that_smallest_equivalent_rotation's_axis_from_the_boundary's_normal_deg": 70, "largest_strain_of_either_grain_in_the_plane_percent": 0.45, "r²SCAN_lattice_constants_A": [2.704, 2.704, 4.262]}, "energy_J_m2": {"r²SCAN": 2.28, "PBEsol": 2.43, "RPBE": 2.08}, "resistance": {"r²SCAN": {"specific_resistance_fOhm_m2": 0.859, "conductance_per_fOhm_m2": 0.6527, "perfect_crystal's_ballistic_conductance_per_fOhm_m2": {"lower grain": 1.55, "upper grain": 1.43}, "percent_of_channels_reflected": {"lower grain": 57.9, "upper grain": 54.2}, "percent_that_must_reflect_for_want_of_a_channel_at_the_same_wavevector_of_this_cell": {"lower grain": 9.0, "upper grain": 1.0}, "change_in_the_resistance_on_every_other_k_point_percent": 0.0}, "PBEsol": {"specific_resistance_fOhm_m2": 0.86, "conductance_per_fOhm_m2": 0.6507, "perfect_crystal's_ballistic_conductance_per_fOhm_m2": {"lower grain": 1.54, "upper grain": 1.42}, "percent_of_channels_reflected": {"lower grain": 57.9, "upper grain": 54.1}, "percent_that_must_reflect_for_want_of_a_channel_at_the_same_wavevector_of_this_cell": {"lower grain": 9.0, "upper grain": 1.0}, "change_in_the_resistance_on_every_other_k_point_percent": 0.0}, "LAK": {"specific_resistance_fOhm_m2": 0.869, "conductance_per_fOhm_m2": 0.6494, "perfect_crystal's_ballistic_conductance_per_fOhm_m2": {"lower grain": 1.56, "upper grain": 1.43}, "percent_of_channels_reflected": {"lower grain": 58.3, "upper grain": 54.6}, "percent_that_must_reflect_for_want_of_a_channel_at_the_same_wavevector_of_this_cell": {"lower grain": 9.0, "upper grain": 1.0}, "change_in_the_resistance_on_every_other_k_point_percent": 0.0}}, "its_range_across_methods_as_percent_of_their_mean": 1.1, "resistivity_that_one_such_boundary_across_a_line_every_10_nm_would_add_uOhm_cm": {"r²SCAN": 8.59, "PBEsol": 8.6, "LAK": 8.69}, "resistance_over_that_of_a_wall_that_scatters_every_electron_at_random": {"r²SCAN": 1.3, "PBEsol": 1.3, "LAK": 1.3}, "copper_by_the_same_methods": {"of": "the mean of six asymmetric high-angle grain boundaries", "specific_resistance_fOhm_m2": {"r²SCAN": 0.185, "PBEsol": 0.184, "LAK": 0.19}, "this_one's_over_that": {"r²SCAN": 4.6, "PBEsol": 4.7, "LAK": 4.6}}, "another_form_of_this_boundary": {"about": "In r²SCAN, the next form, as the relaxation's mesh ranked them.", "energy_J_m2": 2.28, "specific_resistance_fOhm_m2": 0.876}, "the_boundary": {"about": "In r²SCAN, against the perfect crystal with as many atoms. An atom is disturbed if its dozen or so nearest neighbours lie, as a root mean square, over 0.26 Å from their places on either side.", "repeat's_area_A2": 126.2, "excess_volume_A3_per_A2": 0.32, "disturbed_atoms_per_nm2": 35.7, "thickness_of_their_layer_A": 4.7, "change_in_pairs_within_3.24_A_per_nm2": {"Ru–Ru": -23.0}, "shortest_distances_A": {"Ru–Ru": {"here": 2.35, "in_the_bulk": 2.64}}, "roomiest_hole's_distance_to_its_atoms_A": {"here": 2.14, "in_the_bulk": 1.89}}, "structure": {"repeat_in_the_plane_A": [[8.9433, 0.0, 0.0], [0.0126, 14.1137, 0.0]], "lower_crystal": {"fills_the_heights_below_A": 0.0, "vectors_A": [[0.0042, 4.7046, 0.0], [-4.4738, -2.3523, 0.0], [0.4109, 2.3523, 1.287]], "atoms_A": [["Ru", 7.526, 8.626, -0.965], ["Ru", 5.496, 10.192, -0.322]]}, "atoms_between_A": [["Ru", 3.465, 3.924, 0.292], ["Ru", 7.932, 6.271, 0.297], ["Ru", 7.922, 1.575, 0.307], ["Ru", 3.463, 13.339, 0.338], ["Ru", 3.464, 8.634, 0.357], ["Ru", 7.931, 10.978, 0.359], ["Ru", 5.898, 3.133, 0.93], ["Ru", 1.438, 5.491, 0.936], ["Ru", 1.419, 0.791, 0.951], ["Ru", 5.896, 12.541, 0.979], ["Ru", 5.908, 7.847, 0.987], ["Ru", 1.44, 10.198, 0.999], ["Ru", 8.342, 3.921, 1.555], ["Ru", 3.872, 1.565, 1.575], ["Ru", 3.873, 6.274, 1.583], ["Ru", 8.342, 13.321, 1.596], ["Ru", 8.359, 8.627, 1.64], ["Ru", 3.884, 10.966, 1.665], ["Ru", 6.32, 5.491, 2.219], ["Ru", 1.846, 3.135, 2.233], ["Ru", 6.308, 0.751, 2.24], ["Ru", 1.849, 12.535, 2.279], ["Ru", 1.865, 7.855, 2.292], ["Ru", 6.311, 10.18, 2.314], ["Ru", 8.778, 6.293, 2.851], ["Ru", 4.283, 3.932, 2.88], ["Ru", 8.73, 1.563, 2.897], ["Ru", 4.263, 13.328, 2.928], ["Ru", 8.748, 10.991, 2.931], ["Ru", 4.28, 8.651, 2.967], ["Ru", 2.257, 5.491, 3.483], ["Ru", 6.716, 3.129, 3.49], ["Ru", 2.227, 0.793, 3.512], ["Ru", 6.731, 7.815, 3.543], ["Ru", 6.673, 12.54, 3.56], ["Ru", 2.233, 10.208, 3.602], ["Ru", 0.193, 13.291, 4.084], ["Ru", 0.23, 3.972, 4.11], ["Ru", 4.714, 1.526, 4.118], ["Ru", 4.612, 6.329, 4.12], ["Ru", 0.214, 8.655, 4.183], ["Ru", 4.676, 10.99, 4.246], ["Ru", 7.148, 5.451, 4.671], ["Ru", 2.691, 3.112, 4.761], ["Ru", 7.122, 0.743, 4.887], ["Ru", 7.127, 10.148, 4.899], ["Ru", 2.648, 7.902, 4.914], ["Ru", 2.609, 12.517, 4.929], ["Ru", 0.64, 6.29, 5.422], ["Ru", 0.615, 1.65, 5.434], ["Ru", 5.043, 3.958, 5.497], ["Ru", 5.172, 8.589, 5.531], ["Ru", 5.089, 13.321, 5.577], ["Ru", 0.653, 10.88, 5.613], ["Ru", 3.055, 0.798, 5.953], ["Ru", 7.536, 3.172, 5.973], ["Ru", 7.483, 12.334, 6.036], ["Ru", 3.046, 5.658, 6.089], ["Ru", 7.675, 7.903, 6.153], ["Ru", 3.147, 10.2, 6.19], ["Ru", 5.764, 6.171, 6.481], ["Ru", 0.66, 13.574, 6.516], ["Ru", 1.123, 3.906, 6.569], ["Ru", 5.391, 1.708, 6.57], ["Ru", 5.735, 10.278, 7.631], ["Ru", 0.877, 9.076, 7.712], ["Ru", 3.237, 2.682, 7.869], ["Ru", 7.475, 1.258, 7.909], ["Ru", 0.022, 6.444, 7.911], ["Ru", 1.694, 11.611, 7.934], ["Ru", 4.832, 7.804, 8.023], ["Ru", 6.441, 12.951, 8.051], ["Ru", 2.519, 0.015, 8.151], ["Ru", 4.185, 5.12, 8.152], ["Ru", 8.123, 3.952, 8.171], ["Ru", 8.144, 10.986, 8.615], ["Ru", 7.377, 8.417, 8.692], ["Ru", 4.124, 12.199, 8.707], ["Ru", 3.292, 9.705, 8.708], ["Ru", 2.461, 7.085, 8.716], ["Ru", 0.874, 2.023, 8.721], ["Ru", 5.726, 3.191, 8.763], ["Ru", 4.935, 0.754, 8.846], ["Ru", 6.57, 5.872, 8.873], ["Ru", 1.693, 4.568, 8.876], ["Ru", 0.037, 13.507, 8.886], ["Ru", 1.249, 10.317, 10.196], ["Ru", 5.335, 9.064, 10.241], ["Ru", 0.452, 7.765, 10.252], ["Ru", 6.138, 11.601, 10.275], ["Ru", 2.879, 1.356, 10.324], ["Ru", 7.772, 2.61, 10.329], ["Ru", 6.953, 0.067, 10.349], ["Ru", 4.509, 6.48, 10.362], ["Ru", 2.076, 12.855, 10.372], ["Ru", 3.699, 3.889, 10.378], ["Ru", 8.578, 5.227, 10.4], ["Ru", 7.763, 9.692, 11.031], ["Ru", 3.708, 10.949, 11.045], ["Ru", 2.874, 8.41, 11.048], ["Ru", 8.571, 12.21, 11.072], ["Ru", 6.955, 7.156, 11.083], ["Ru", 4.521, 13.507, 11.095], ["Ru", 5.332, 1.982, 11.103], ["Ru", 1.263, 3.267, 11.105], ["Ru", 0.447, 0.7, 11.108], ["Ru", 2.077, 5.872, 11.111], ["Ru", 6.135, 4.557, 11.123], ["Ru", 0.854, 9.044, 12.635], ["Ru", 1.67, 11.585, 12.639], ["Ru", 6.548, 12.878, 12.642], ["Ru", 5.731, 10.321, 12.649], ["Ru", 4.922, 7.78, 12.648], ["Ru", 0.045, 6.497, 12.663], ["Ru", 2.48, 0.062, 12.665], ["Ru", 4.107, 5.197, 12.676], ["Ru", 8.17, 3.909, 12.678], ["Ru", 7.357, 1.345, 12.687], ["Ru", 3.293, 2.625, 12.691], ["Ru", 0.05, 13.52, 13.433], ["Ru", 3.291, 9.681, 13.434], ["Ru", 4.111, 12.241, 13.438], ["Ru", 8.174, 10.956, 13.44], ["Ru", 7.361, 8.411, 13.441], ["Ru", 4.915, 0.692, 13.447], ["Ru", 2.485, 7.129, 13.448], ["Ru", 6.544, 5.844, 13.452], ["Ru", 1.667, 4.56, 13.457], ["Ru", 0.851, 1.986, 13.468], ["Ru", 5.733, 3.275, 13.475], ["Ru", 2.078, 12.882, 14.997], ["Ru", 1.263, 10.316, 14.998], ["Ru", 5.327, 9.04, 14.998], ["Ru", 6.947, 0.057, 15.0], ["Ru", 6.144, 11.602, 15.0], ["Ru", 0.449, 7.764, 15.005], ["Ru", 2.882, 1.345, 15.014], ["Ru", 8.58, 5.201, 15.016], ["Ru", 4.515, 6.481, 15.017], ["Ru", 3.699, 3.916, 15.02], ["Ru", 7.764, 2.632, 15.02]], "upper_crystal": {"fills_the_heights_above_A": 15.399, "vectors_A": [[-0.8153, -2.5661, 0.0], [4.064, -1.2831, 0.0], [0.4077, 1.2831, 2.3452]], "atoms_A": [["Ru", 3.698, 3.91, 15.007], ["Ru", 1.666, 4.551, 13.445]]}}, "run_times": ["r²SCAN relaxation of the bulk, in our DFT code (2 atoms): 11 s on 16 vCPUs (AMD EPYC).", "r²SCAN relaxation of the two strained crystals, in our DFT code (2 atoms): 23 s on one H100.", "search for the boundary's low forms, on the learned potentials NEP89, PET-MAD-XS and PET-MAD, 3 runs: 2,391 to 2,648 s each on 32 vCPUs (AMD EPYC, Intel Xeon).", "r²SCAN relaxation of a form of the boundary, in our DFT code, 5 runs (280 to 304 atoms): 19 to 39 s each on one H100.", "r²SCAN single points of the grains' perfect crystals, in our DFT code, 2 runs (2 atoms): 7 to 14 s each on one H100.", "r²SCAN single point of the bicrystal, in our DFT code, 2 runs (282 to 304 atoms): 144 to 171 s each on one H100.", "PBEsol relaxation of the bulk, in our DFT code (2 atoms): 8 s on 16 vCPUs (AMD EPYC).", "PBEsol single point of the bicrystal, in our DFT code (282 atoms): 76 s on one H100.", "PBEsol single points of the grains' perfect crystals, in our DFT code (2 atoms): 11 s on one H100.", "RPBE relaxation of the bulk, in our DFT code (2 atoms): 9 s on 16 vCPUs (AMD EPYC).", "RPBE single point of the bicrystal, in our DFT code (282 atoms): 84 s on one H100.", "RPBE single points of the grains' perfect crystals, in our DFT code (2 atoms): 13 s on one H100.", "r²SCAN transmission in our DFT code, 2 runs (422 to 433 atoms): 441 to 494 s each on one H100.", "PBEsol transmission in our DFT code (422 atoms): 336 s on one H100.", "LAK transmission in our DFT code (422 atoms): 972 s on one H100."]}